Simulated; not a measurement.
{"formula": "ZrSnF6", "space_group": "Fm-3m", "property": "electronic permittivity and Born charges", "method": {"name": "HSE06 perturbation theory, with the ions held, on the structure from r²SCAN", "program": "dft", "known_error": "In our tests of HSE06 on 19 crystals without moments, the electronic permittivity was typically 2% from the measured one, and at worst 35% too low."}, "notes": ["The indices and the reflectance, at normal incidence, hold well below the gap and above the vibrations, and the polarisability is by Clausius and Mossotti's relation.", "Tensors have x along a and y in the plane of a and b, and a Born tensor is that of the atom at its site's listed position, with a row for each direction of the field.", "The structure's stability wasn't tested in HSE06.", "The values leave out spin–orbit coupling.", "The remaining notes are on the crystal's structure and ground state.", "The gap of a halide in r²SCAN is typically 25 to 35% too narrow, by our tests."], "caution": "The crystal's structure or ground state is in some doubt; see the notes after the results.", "values": {"electronic_permittivity": 2.21, "refractive_index": 1.49, "principal_refractive_indices": [1.486, 1.486, 1.486], "birefringence": 0.0, "reflectance_below_the_gap": 0.038, "electronic_polarisability_Å3_per_formula_unit": 11.8, "electronic_permittivity_tensor": [[2.21, 0, 0], [0, 2.21, 0], [0, 0, 2.21]], "born_charges_e": [{"site": "Zr", "mean": 5.17}, {"site": "Sn", "mean": 3.34}, {"site": "F", "mean": -1.42, "tensor": [[-3.21, 0, 0], [0, -0.52, 0], [0, 0, -0.52]]}]}, "structure": {"cell": {"a": 8.829}, "sites": [["Zr", "4a", 0, 0, 0], ["Sn", "4b", 0.5, 0.5, 0.5], ["F", "24e", 0.2285, 0, 0]], "relaxed_in": "r²SCAN", "starting_structure": "a calculated one from the Open Quantum Materials Database"}, "ground_state": {"method": "r²SCAN", "program": "dft", "energy_above_hull_meV_per_atom": 82, "magnetic_order": "none"}, "notes_on_the_results": {"notes": ["The remaining notes are on the crystal's structure and ground state.", "The crystal lies 82 meV per atom above another structure of this formula, a measured one (COD 1567866) in space group P2/c."]}, "run_times": {"this_property": ["HSE06 single point (8 atoms, 16 k-points): 8 s on 16 vCPUs (Intel Xeon).", "HSE06 DFPT permittivity and Born charges with their ground state (8 atoms, 16 k-points, 144-point k-mesh for the field's response in a reduced basis, 384-point k-mesh for the sum of the electric susceptibility, 2×2×2 k-mesh for the exact exchange in that response): 8.8 min on 16 vCPUs (Intel Xeon).", "Together these used 2.4 vCPU-hours."]}}